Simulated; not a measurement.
{"formula": "Cs2CeHoSe4", "space_group": "P-3m1", "property": "refractive index and optical absorption", "method": {"name": "r²SCAN+rVV10 by independent particles, moved to HSE06's gap, without excitons, local fields, phonons or spin–orbit coupling", "program": "our DFT code", "known_error": "We have no test on magnets or with 4f electrons held in the core, and in our tests on 54 other crystals with direct gaps over 1.2 eV, it missed the refractive index measured below the gap by 3% on average."}, "notes": ["Spin–orbit coupling, which is left out, splits a partly filled f shell, and may change the gap and this spectrum markedly.", "The onsets share the error of HSE06's gap. We have no test on such magnets, and in our tests on 44 magnetic insulators of 3d metals HSE06 missed the measured gap by 0.7 eV on average.", "The remaining notes are on the crystal's structure and ground state.", "Ho is calculated as trivalent, with its 4f electrons held in the core, so their moment and levels are left out. Its PAW file is pslibrary's, regenerated with an added f projector that was set by agreement with VASP.", "r²SCAN leaves the 4f electron of trivalent Ce at the Fermi level, which can make an insulator a metal. A partly filled 4f shell has several states in r²SCAN, and a calculation can end in one that is up to 0.1 eV per atom above the lowest.", "Beside the open 4f shell of trivalent Ce, Eu or Yb, the gap in r²SCAN+rVV10 usually opens at the 4f levels, and was 4 to 8 times too narrow in our tests on five oxides.", "r²SCAN+rVV10 can choose the wrong magnetic order, or give one to a crystal that really has none."], "caution": "Some of these results are doubtful; see the notes after them.", "values": {"refractive_index_at_long_wavelengths": 2.09, "electronic_permittivity": 4.35, "refractive_index_at_589_nm": 2.15, "refractive_index_at_589_nm_by_polarisation": {"across c": 2.18, "along c": 2.1}, "birefringence_at_long_wavelengths": 0.059, "birefringence_at_589_nm": 0.073, "abbe_number": 22, "onset_of_direct_absorption_at_1_per_μm_eV": 2.98, "onset_above_band_gap_eV": 0.3, "onset_of_direct_absorption_at_10_per_μm_eV": 5.04, "direct_absorption_at_589_nm_per_μm": 0, "efficiency_of_an_ideal_solar_cell_0.5_μm_thick_by_direct_absorption_percent": 3.2}, "structure": {"cell": {"a": 4.288, "c": 16.623}, "sites": [["Cs", "2d", "1/3", "2/3", 0.2544], ["Ce", "1a", 0, 0, 0], ["Ho", "1b", 0, 0, 0.5], ["Se", "2d", "1/3", "2/3", 0.5903], ["Se", "2d", "1/3", "2/3", 0.9008]], "relaxed_in": "r²SCAN+rVV10", "starting_structure": "a calculated one from the Open Quantum Materials Database"}, "ground_state": {"method": "r²SCAN+rVV10", "program": "our DFT code", "energy_above_hull_meV_per_atom": 9, "magnetic_order_without_the_4f_moments_of_Ho": "ferromagnetic", "kind_of_order_is_decided_in_this_method": false}, "notes_on_the_results": {"notes": ["Every transition is moved up by 2.15 eV, which makes the least direct gap 2.89 eV, as in HSE06. The band gap in HSE06 is 2.68 eV, and without phonons nothing is absorbed between the two.", "The transition across r²SCAN+rVV10's least direct gap, at M, is weak: its Kane energy 2|p|²/m is 0.02 eV, as a mean over polarisations (0.03 across c and 0.01 along c). The first transition at that point whose mean Kane energy is 1 eV or more lies 2.00 eV higher.", "Some polarisation reaches 1 per μm at 2.95 eV, but from 3.58 to 4.86 eV none does, and only at 4.98 eV do they all. By axis, it is first reached at 2.95 eV across c and 4.98 eV along c. In between, the strongest absorption falls back to 0.15 per μm, at 4.10 eV.", "Up to 10 eV, the mean ε₂, smoothed by 0.1 eV, has peaks of 0.29 at 3.1 eV, 6.8 at 5.8 eV and 8.4 at 8.5 eV.", "Sunlight (AM1.5G) offers 4.2 mA/cm² above the band gap of 2.68 eV, of which a film 500 nm thick on a mirror, with no reflection at its front, absorbs 1.5 by direct transitions. With only the radiative loss of a perfect absorber with that gap, a film's efficiency would be 3.2%. That is as uncertain as the absorption near the edge.", "The shift exceeds the gap that it corrects, so the strength of the absorption near the edge is uncertain. Where that absorption is strong, the index is uncertain too, even at long wavelengths. In a magnet one shift for all transitions is crude, and those within an ion's own shell, which colour many such crystals, are missing. The 4f electrons of Ho are held in the core, so every transition from or to them is missing, and the real crystal can absorb light below these onsets. r²SCAN+rVV10 misplaces the f levels of Ce, so the transitions from or to them are unreliable.", "A weaker band lies below the main absorption, and the onset at 1 per μm may be either's.", "The remaining notes are on the crystal's structure and ground state.", "The magnetic order is undecided, since the lowest states are too close to rank with confidence.", "The gap depends on the order: in r²SCAN+rVV10 and on the same k-points, another state, with opposed spins and no net moment, has a gap that is 0.06 eV wider."]}, "run_times": {"this_property": ["Our DFT code, HSE06 single point with band energies (8 atoms, 36 k-points, bands at 3 k-points, spin-polarised): 2.4 min on 16 vCPUs (AMD EPYC).", "Our DFT code, r²SCAN+rVV10 single point with independent-particle optics, 2 runs (8 atoms, 288 k-points, spin-polarised): 62 s (1 k-point for the optics, 31 empty bands) and 4.7 min (63 empty bands, k·p interpolation between the k-points) on 16 vCPUs (Intel Xeon).", "Together these used 2.2 vCPU-hours."]}}